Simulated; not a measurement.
{"property": "how strain changes a hop's barrier", "host": "rock-salt TaC", "formula": "TaC", "defect": "an interstitial He", "symbol": "He_i", "method": "Plane-wave PAW DFT, in a supercell of 128 sites with 4×4×4 k-points, Methfessel–Paxton smearing of 0.2 eV and the defect's own symmetry, at 0 K and without vibrations, dispersion or spin–orbit coupling. The starts are the lowest form and the highest saddle of the lowest path for long-range travel that a search with elastic bands had found in r²SCAN, without strain and with an older build. PBEsol relaxed the atoms to 0.005 eV/Å without strain, and to 0.01 at each strain of the series. The saddle, to twice those forces, came from a minimum-mode search on 2×2×2 k-points that tested its curvature and order once but not its ends, and was mostly followed by relaxations across that mode and our own Newton steps along it. r²SCAN and RPBE each moved the atoms again, without strain. Each method has its own lattice and elastic constants, and its cutoff's middle is 390 eV in PBEsol, 450 eV in r²SCAN and 390 eV in RPBE. Each relaxed cell was searched for lower electronic states of that symmetry. A strained one starts from the unstrained structure and magnetic order, so another form may come lower under strain. Dipoles come from the stress less the perfect supercell's, averaged over the defect's own symmetry.", "known_error": "This kind missed its check against measurements. The main methods missed five measured migration volumes, all small and four of them in metals, by 93% of their mean size on average, and one in its sign. PBEsol came within 15% on average of ten activation volumes of diffusion in Cu, Ag, Au and Al, but those are mostly the vacancy's formation. Five interstitials' anisotropies at rest in bcc metals came within 4% on average, though four were measured only as one range. No compound or saddle's anisotropy was checked. The k-mesh suits the barrier and the migration volume, in which its error mostly cancels, but is coarse for each state's own relaxation volume and dipole. ", "definitions": "Strain and stress are positive in tension. The conventional cell's a lies along x and its b in the plane of x and y, and tensors are listed as xx, yy, zz, yz, xz and xy. The elastic dipole is minus the formation energy's slope in the strain, with the atoms' chemical potentials fixed. The relaxation volume is that energy's slope in the pressure, where 1 Å³ is 6.24 meV/GPa. It's the crystal's change of volume at a fixed number of sites. An atom's listed neighbours are only its nearest, and may leave out bonds that are over about a tenth longer. The barrier is the saddle's energy over the lowest form's, which needn't lie beside it, and leaves out the defect's formation. The migration dipole is the saddle's less the mean over the lowest form's orientations, and a positive migration volume means that pressure raises the barrier. Under biaxial strain the crystal is a film on the named plane with a free face, and under uniaxial stress a bar along the named direction with free sides, both by linear elasticity. Slopes are for the printed orientation under each equivalent plane or direction. The series takes at each sign the one that lowers the energy most, as if the defect could turn, and does so for the form and the saddle separately, so it gives the easiest copy of this hop, which needn't be enough for long-range travel. The barrier's slopes hold only while a strain splits the lowest form's orientations by less than kT.", "notes": [], "host_crystal": {"space_group": "Fm-3m", "a_b_c_Å": {"PBEsol": [4.439, 4.439, 4.439], "r²SCAN": [4.462, 4.462, 4.462], "RPBE": [4.495, 4.495, 4.495]}, "volume_per_atom_Å3": {"PBEsol": 10.93, "r²SCAN": 11.1, "RPBE": 11.36}, "bulk_modulus_GPa": {"PBEsol": 341, "r²SCAN": 336, "RPBE": 310}, "elastic_constants_in_PBEsol_GPa": {"C11": 774, "C12": 125, "C44": 185}}, "lowest_form": {"structure_in_PBEsol": {"point_group_within_0.04_Å": "-43m", "in_words": "One He lies between the sites, with 4 C at 1.99 Å and 4 Ta at 2.04 Å.", "nearest_atoms_Å": ["He 0.00 0.00 0.00", "C -1.15 -1.15 -1.15", "C -1.15 1.15 1.15", "C 1.15 1.15 -1.15", "C 1.15 -1.15 1.15", "Ta -1.18 1.18 -1.18", "Ta -1.18 -1.18 1.18", "Ta 1.18 -1.18 -1.18", "Ta 1.18 1.18 1.18"]}, "Bader_charges_and_volumes_in_PBEsol": "He -0.18 e and 3.0 Å³; the perfect host's C -1.86 e and 10.9 Å³; the perfect host's Ta +1.86 e and 10.9 Å³", "elastic_dipole_eV": {"PBEsol": [11.5, 11.5, 11.5, 0.0, 0.0, 0.0], "r²SCAN": [12.0, 12.0, 12.0, 0.0, 0.0, 0.0], "RPBE": [12.0, 12.0, 12.0, 0.0, 0.0, 0.0]}, "relaxation_volume_Å3": {"PBEsol": 5.4, "r²SCAN": 5.7, "RPBE": 6.2}}, "saddle": {"structure_in_PBEsol": {"point_group_within_0.04_Å": "mmm", "in_words": "One He lies between the sites, with 2 C at 1.80 Å and 2 Ta at 1.81 Å.", "nearest_atoms_Å": ["He 0.00 0.00 0.00", "C -1.27 -1.27 0.00", "C 1.27 1.27 0.00", "Ta -1.28 1.28 0.00", "Ta 1.28 -1.28 0.00"]}, "Bader_charges_and_volumes_in_PBEsol": "He -0.13 e and 3.1 Å³", "elastic_dipole_eV": {"PBEsol": [22.3, 22.3, 0.9, 0.0, 0.0, 1.4], "r²SCAN": [23.6, 23.6, 1.2, 0.0, 0.0, 2.3], "RPBE": [23.1, 23.1, 1.3, 0.0, 0.0, 1.6]}, "relaxation_volume_Å3": {"PBEsol": 7.1, "r²SCAN": 7.7, "RPBE": 8.2}}, "hop": {"largest_moves_between_its_ends": "He by (0.0, 0.0, -2.2) Å", "barrier_eV": {"PBEsol": 0.67, "r²SCAN": 0.64, "RPBE": 0.62}, "migration_dipole_eV": {"PBEsol": [10.8, 10.8, -10.6, 0.0, 0.0, 1.4], "r²SCAN": [11.6, 11.6, -10.8, 0.0, 0.0, 2.3], "RPBE": [11.1, 11.1, -10.7, 0.0, 0.0, 1.6]}, "migration_volume_Å3": {"PBEsol": 1.7, "r²SCAN": 2.0, "RPBE": 2.0}, "slopes_of_the_barrier": {"meV_per_%_of_biaxial_strain": {"(0 0 1)": {"PBEsol": -251, "r²SCAN": -271, "RPBE": -260}, "(0 1 0), (1 0 0)": {"PBEsol": 32, "r²SCAN": 34, "RPBE": 35}}, "meV_per_%_of_strain_under_uniaxial_stress": {"[1 0 0], [0 1 0]": {"PBEsol": -108, "r²SCAN": -115, "RPBE": -110}, "[0 0 1]": {"PBEsol": 136, "r²SCAN": 143, "RPBE": 140}}}, "classical_rates_with_an_assumed_prefactor_of_1e13_per_s": {"at_400_°C": {"log10_of_hops_per_s": {"PBEsol": 8.0, "r²SCAN": 8.2, "RPBE": 8.3}, "factor_at_1_GPa_of_pressure": {"PBEsol": 0.83, "r²SCAN": 0.81, "RPBE": 0.81}, "range_of_the_methods_in_decades": 0.3}}}, "agreement_of_the_methods": "Each of the defect's volumes and slopes has 3 methods. Of the 7 that aren't close to zero, they agree on every sign, and their range is a median 7% of the largest size.", "series_in_PBEsol": {"hydrostatic_pressure": {"volume_change_%": [-1.5, 0.0, 1.5], "pressure_GPa": [5.29, 0.0, -4.95], "lowest_form": {"mean_distance_from_He_to_its_4_nearest_C_Å": [1.977, 1.989, 2.001]}, "saddle": {"mean_distance_from_He_to_its_2_nearest_C_Å": [1.788, 1.803, 1.817]}, "barrier_eV": [0.722, 0.666, 0.611]}, "biaxial_strain_on_(0 0 1)_unless_another_is_named": {"strain_%": [-2.0, -1.0, 0.0, 1.0, 2.0], "stress_GPa": [-19.39, -9.12, 0.0, 8.07, 15.18], "volume_change_per_unit_strain": 1.68, "lowest_form": {"mean_distance_from_He_to_its_4_nearest_C_Å": [1.966, 1.977, 1.989, 2.003, 2.021]}, "saddle": {"plane": ["(0 1 0)", "(0 1 0)", null, "(0 0 1)", "(0 0 1)"], "mean_distance_from_He_to_its_2_nearest_C_Å": [1.797, 1.797, 1.803, 1.832, 1.863]}, "barrier_eV": [0.5, 0.607, 0.666, 0.429, 0.226]}, "uniaxial_stress_along_[1 0 0]_unless_another_is_named": {"strain_%": [-1.0, 0.0, 1.0], "stress_GPa": [-7.78, 0.0, 7.0], "volume_change_per_unit_strain": 0.72, "lowest_form": {"mean_distance_from_He_to_its_4_nearest_C_Å": [1.984, 1.989, 1.995]}, "saddle": {"direction": ["[0 0 1]", null, "[1 0 0]"], "mean_distance_from_He_to_its_2_nearest_C_Å": [1.807, 1.803, 1.818]}, "barrier_eV": [0.536, 0.666, 0.538]}}, "run_times": ["PBEsol relaxation and search for lower states of the perfect supercell, in the DFT code (128 atoms): 167 s on 32 vCPUs (AMD EPYC).", "PBEsol relaxation and search for lower states, in the DFT code (129 atoms): 2,260 s on 32 vCPUs (Intel Xeon).", "PBEsol relaxations and searches for lower states under strain of the perfect supercell, in the DFT code, 5 runs (128 atoms): 523 to 2,803 s each on 32 vCPUs (AMD EPYC, Intel Xeon).", "PBEsol relaxations and searches for lower states under strain, in the DFT code, 3 runs (129 atoms): 1,822 to 10,859 s each on 32 vCPUs (Intel Xeon).", "PBEsol saddle search, in the DFT code (129 atoms): 1,009 s on 32 vCPUs (Intel Xeon).", "PBEsol saddle search and search for lower states, in the DFT code (129 atoms): 633 s on 32 vCPUs (AMD EPYC 9755).", "PBEsol saddle searches and searches for lower states under strain, in the DFT code, 3 runs (129 atoms): 1,423 to 2,001 s each on 32 vCPUs (AMD EPYC).", "r²SCAN relaxation and search for lower states of the perfect supercell, in the DFT code (128 atoms): 275 s on 32 vCPUs (Intel Xeon).", "r²SCAN relaxation and search for lower states, in the DFT code (129 atoms): 1,174 s on 32 vCPUs (AMD EPYC).", "r²SCAN saddle search and search for lower states, in the DFT code (129 atoms): 1,295 s on 32 vCPUs (Intel Xeon).", "RPBE relaxation and search for lower states of the perfect supercell, in the DFT code (128 atoms): 136 s on 32 vCPUs (AMD EPYC).", "RPBE relaxation and search for lower states, in the DFT code (129 atoms): 558 s on 32 vCPUs (AMD EPYC 9755).", "RPBE saddle search and search for lower states, in the DFT code (129 atoms): 940 s on 32 vCPUs (AMD EPYC 9755)."]}